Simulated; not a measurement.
{"formula": "Sr3Ge2Si2", "space_group": "C2/m", "property": "Bader charges", "method": {"name": "r²SCAN, with Bader's analysis of the density", "program": "our DFT code", "known_error": "In our tests on over 100 crystals, our DFT code's and VASP's mean charges of an element differed by 0.01 e in the median, and by about 0.3 e at most, in perchlorates, where our DFT code's match a calculation with all the electrons."}, "notes": ["Sites are numbered by element in the order of the structure's list, and are given only where an element's atoms differ by 0.05 e or more.", "A Bader charge is not an oxidation state: in a salt it's usually smaller, and in an alloy it also counts how the atoms share the space.", "Our own script averages the atoms' charges, and gives any maximum of the density on a bond between two like atoms of a non-metal or metalloid to those atoms.", "Electrons between the atoms, as in an electride, count as an atom's unless the density has a maximum there."], "structure": {"cell": {"a": 11.45, "b": 4.584, "c": 8.022, "beta": 117.55}, "sites": [["Sr", "2a", 0, 0, 0], ["Sr", "4i", 0.1805, 0, 0.633], ["Ge", "4i", 0.4831, 0, 0.6627], ["Si", "4i", 0.302, 0, 0.0685]], "relaxed_in": "r²SCAN", "starting_structure": "a calculated one from the Alexandria database"}, "values": {"mean_charges_e": {"Sr": 1.34, "Ge": -1.23, "Si": -0.78}, "charges_of_unlike_sites_e": {"Sr1": 1.38, "Sr2": 1.31}, "mean_basin_volumes_Å3": {"Sr": 20.7, "Ge": 34.9, "Si": 27.4}}, "ground_state": {"method": "r²SCAN", "program": "our DFT code", "energy_above_hull_meV_per_atom": 40, "magnetic_order": "none"}, "run_times": {"this_property": ["Our DFT code, r²SCAN single point with Bader charges (7 atoms, 480 k-points): 9 s on 16 vCPUs (AMD EPYC)."]}}